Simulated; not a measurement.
{"formula": "MgGeN2", "space_group": "Pna2_1", "property": "point defect", "of": {"defect": "N on Ge's site"}, "method": {"name": "HSE06 supercell at one k-point, with the atoms held where r²SCAN left them after a search in PBEsol, and corrected for its size", "program": "VASP 6.6.1, with our DFT code for the band gap and the permittivities, and pydefect 0.10.1 for the correction", "known_error": "This sort of defect wasn't checked systematically, but donors' levels deeper than 0.1 eV were 0.3 eV from measured ones on average, and anion vacancies' 0.5 eV."}, "notes": ["Charges from +1 to −1 were calculated, in a supercell of 64 atoms whose images lie 10.0 Å apart. There, at one mean-value k-point, away from Γ, VASP relaxed ten defect structures with PBEsol, and then, with r²SCAN, the best at each charge that the defect held. A relaxation stops, often at its first step in the second functional, once it is predicted to gain under 4 meV more in the first or 8 meV in the second, and that gain is counted. One that runs out of steps may have up to 50 meV left. The size correction (after Kumagai and Oba) uses a static permittivity of 8.0 to 9.4 by axis.", "Only the nearest neighbours are listed, so longer bonds may be left out.", "The remaining notes are on the crystal's structure and ground state.", "The gap in r²SCAN is typically 20 to 30% too narrow, by our tests."], "caution": "Some of these results are doubtful; see the notes after them.", "values": {"host_band_gap_eV": 4.14, "stable_charges": null, "transition_levels": [{"charges": "+1/0", "above_valence_band_eV": 1.91, "below_conduction_band_eV": 2.24}, {"charges": "0/-1", "above_valence_band_eV": 3.08, "below_conduction_band_eV": 1.06}]}, "structure": {"cell": {"a": 5.497, "b": 6.606, "c": 5.171}, "sites": [["Mg", "4a", 0.0849, 0.1234, 0], ["Ge", "4a", 0.0736, 0.6258, 0.0078], ["N", "4a", 0.0598, 0.6066, 0.3673], ["N", "4a", 0.1006, 0.1439, 0.406]], "relaxed_in": "r²SCAN", "starting_structure": "a calculated one from the Materials Project"}, "ground_state": {"method": "r²SCAN", "program": "our DFT code", "energy_above_hull_meV_per_atom": 0, "magnetic_order": "none"}, "notes_on_the_results": {"notes": ["VASP then ran HSE06 on three of the defect's structures and on the perfect cell, with the atoms held. Those are the states that were stable in r²SCAN or might become so, and the hybrid hasn't tested any other charge. The valence-band top is the perfect cell's highest level, moved by r²SCAN's step from its k-point to the true top, and the gap of 4.1 eV is HSE06's by our DFT code.", "The study in r²SCAN has these doubts. A separate search, for the crystal's doping limits, found this defect lower, with a formation energy at the valence-band top of 15.20 eV at a charge of −2. So which charges are stable isn't settled, nor is any level or energy that this undercuts. The hybrid ran only on its structures, so a level beside a charge of −2 isn't settled here either.", "As the Fermi level rises through the gap, the defect's charge seems to go from +1 to 0, then −1. (+1/0) lies 1.91 eV above the valence-band top and 2.24 eV below the conduction-band bottom. (0/−1) lies 3.08 eV above the valence-band top and 1.06 eV below the conduction-band bottom.", "Counting from the valence-band top, the study from r²SCAN's energies, in the same gap, has (+1/0) at 1.82 eV; (0/−1) at 3.00 eV.", "At a charge of +1, it has 4 N at 1.50 to 1.55 Å, where Ge had 4 N at 1.86 Å. At a charge of 0, with one unpaired electron and 60% of the atoms' spin on one N, it has 3 N at 1.43 Å, where Ge had 4 N at 1.86 Å, and lies 0.5 Å off the site. At a charge of −1, it has 3 N at 1.49 to 1.54 Å, where Ge had 4 N at 1.86 Å, and lies 1.1 Å off the site.", "HSE06 often makes so wide a gap too narrow, by a few tenths of an eV or, in the widest, by over 2 eV, so levels may lie further from one edge or both than is given, and one just inside the true gap may be missed.", "The remaining notes are on the crystal's structure and ground state.", "An estimate puts this formula's other structure higher. It rests on a stored DFT result in our DFT code's r²SCAN+rVV10, shifted by a fit to the scale of our DFT code's r²SCAN. Only the shift depends on a structure that a learned potential relaxed."]}, "run_times": {"this_property": ["Our DFT code, r²SCAN single point (16 atoms, 54 k-points): 16 s on 4 vCPUs (AMD EPYC).", "Our DFT code, HSE06 single point with band energies (16 atoms, 36 k-points, bands at 1 k-point): 32 s on 16 vCPUs (Intel Xeon).", "Our DFT code, r²SCAN single point with band energies (16 atoms, 108 k-points, bands at 4 k-points): 24 s on 4 vCPUs (AMD EPYC).", "Our DFT code, r²SCAN DFPT Γ-point phonons, permittivity and Born charges with their ground state (16 atoms, 54 k-points, 54-point k-mesh for the density and further k-points of its own for the field's response): 37 s on 16 vCPUs (AMD EPYC).", "pydefect, finite-size charge corrections, 11 runs: 2 to 3 s each on 4 vCPUs, summing to 27 s.", "Its runs, timed or not, include those on the perfect crystal, and the semilocal search for the defect's structures."]}}